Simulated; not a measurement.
{"formula": "CaMg5", "space_group": "Cmmm", "property": "optical response and colour of a metal", "method": {"name": "r²SCAN", "program": "dft", "known_error": "In our tests on 21 metals, its reflectance near 633 nm missed the measured one by 4 percentage points in the median, but by 19 to 28 in copper, TiN and AuAl₂, and in an earlier test by 38 in VN."}, "notes": ["The spectrum is that of independent particles, without local fields or spin–orbit coupling. The free electrons' damping isn't calculated, but taken as 0.1 eV. The transitions between bands are smeared by 0.1 eV, and their lifetimes, which would smooth peaks and dips, are left out.", "A reflectance is a flat surface's at normal incidence, and the colour is that of its mirror reflection in daylight. They and ε are means over polarisations. The film is free-standing and has that mean ε, and the sunlight is AM1.5G. The sphere is far smaller than the wavelength, and a value for a range is a mean over photon energy.", "The lowest plasmon is taken as the first energy at which ε₁ rises through zero with an ε₂ under 2, or under 5 if that zero is sharp. The strongest peak of energy loss can lie far higher. Over 8 eV ε₁ often grazes zero, so the plasmon can be many eV wide, and another zero could have counted. Its energy hasn't been tested against measurement."], "structure": {"cell": {"a": 4.832, "b": 12.93, "c": 4.875}, "sites": [["Ca", "2a", 0, 0, 0], ["Mg", "2c", 0.5, 0, 0.5], ["Mg", "4i", 0, 0.3222, 0], ["Mg", "4j", 0, 0.1725, 0.5]], "relaxed_in": "r²SCAN", "starting_structure": "a calculated one from the Alexandria database"}, "values": {"unscreened_plasma_energy_of_free_electrons_eV": 6.17, "least_unscreened_plasma_energy_over_polarisations_eV": 5.98, "polarisation_of_plasmon_and_onset": "none, as they are those of the mean ε", "lowest_plasmon_eV": 10.4, "interband_onset_eV": null, "reflectance_percent": {"450 nm": 79, "550 nm": 83, "633 nm": 84, "650 nm": 84}, "permittivity_at_633_nm": {"ε1": -20, "ε2": 9.5}, "interband_ε2": {"0.5 eV": 110, "0.75 eV": 56, "1 eV": 35, "1.25 eV": 25, "1.5 eV": 17, "2 eV": 8.6, "3 eV": 3.9, "5 eV": 1.5}, "plasmonic_quality_−ε1/ε2_at_633_nm": 2.1, "colour_CIELAB": {"L*": 93, "a*": 0, "b*": 3, "C*": 3}, "sunlight_absorbed_by_an_opaque_piece_percent": 16, "daylight_through_a_10_nm_film_percent": 34, "width_of_hyperbolic_range_eV": 0.0, "absorption_of_a_small_sphere_in_water_um2_per_um3": {"400 to 700 nm": 15, "700 to 1350 nm": 2.1}, "mean_interband_ε2_from_800_to_2500_nm": 42}, "ground_state": {"method": "r²SCAN", "program": "dft", "energy_above_hull_meV_per_atom": 57, "magnetic_order": "none"}, "notes_on_the_results": {"notes": ["The free electrons' plasma energy is 6.17 eV (6.3 along a, 6.2 along b and 6.0 along c). With the transitions between bands, the lowest plasmon lies at 10.40 eV, where the mean ε₁ rises through zero and ε₂, with the free electrons' part, is 0.09.", "The mean ε₂ of the transitions between bands is already over 1 at 0.3 eV, the lowest energy that is looked at, so no onset is given. A clear window, in which it stays under 1 just above the plasmon, is looked for only where the plasmon lies under 5 eV.", "The absorption of a small sphere of it in water has no strong, clear peak between 0.5 and 5 eV, but rises to 343 μm² per μm³ by 5 eV. The sphere's plasmon needs ε₁ near −3.5 and a small ε₂.", "The remaining notes are on the crystal's structure and ground state.", "Another structure of this formula, one built by analogy with a form of SrMg₅, in space group P6/mmm, lies 12 meV per atom below the crystal."]}, "run_times": {"this_property": ["r²SCAN single point with independent-particle optics (6 atoms, 400 k-points, 100-point k-mesh for the optics, 81 bands, k·p interpolation between the k-points): 68 s on 4 vCPUs (Intel Xeon)."]}}